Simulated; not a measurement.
{"film": "amorphous SnO₂", "defect": "one added H", "series": "Added H atoms in amorphous SnO₂, from site to site", "method": "Plane-wave PAW DFT in our DFT code, at the one k-point (¼, ¼, ¼) and at the film's own fixed lattice. r²SCAN found the structures, with the middle of a smooth cutoff at 330 eV in the searches and then at 540 eV. HSE06, DD-PBE0 and HISS are single points at those structures, at 510 eV. DD-PBE0 has 1/ε∞ = 0.259 of exact exchange, by the film's calculated ε∞, and HISS is a double range-separated hybrid. An even number of electrons was relaxed without spin, and then tested for a lower magnetic state in r²SCAN, but in the hybrids only at saddles with a narrow gap. \"HSE06, relaxed\" is no single point, but has each structure converged again in HSE06. At each charge DFT relaxed starting structures about the site, and for a full shell that stayed there a learned potential proposed more. The lowest form at the site was taken, which needn't be the lowest in the cell. Where hops were searched, it then settled, step by step, into any lower minimum that it reaches with its electrons kept, either over less than 0.2 eV or, if that minimum is no hop away, by a way no higher than its lowest hop. Values are for the settled form unless they say otherwise. H was searched throughout one sphere, of radius 3.5 Å about an O, so its forms lie at different places. At +1 it's a hydroxyl. At −1 it was searched as H⁻ on metal, and separately as a hydroxyl beside two electrons that metals trap within 4.2 Å of the H, and a level takes the lower of those in each method unless it says otherwise. That second search mostly began by drawing two metals together as the O between them made way, or by making room for a lone pair on any Sn, Sb or Ge. It had no learned potential, hops or settling, so how fast its form arises is unknown, and charge 0 wasn't started from it. A hop moves an O or H by over 1.5 Å to another site, or changes what an H is bonded to. It keeps any trapped electrons at every minimum and saddle on its way, and in r²SCAN has a barrier back of at least 0.15 eV. Its barrier is r²SCAN's highest saddle over the start, with no zero-point energy or correction for images. Where it has several, those within 0.1 eV of that one were tested too, and some lower ones, as where its prefactor is large. Its rate adds the waiting time over any of them that lengthens the wait by a quarter or more in some method. An untested one may still be the slowest. A rate is along that one way, and counts no time in any minimum but the start. A hop's end may fall further. A single hop may be undone, so these aren't the activation energies of diffusion. Climbing-image nudged elastic bands (NEBs) ran towards the likeliest neighbouring minima. A saddle was sought at each hump, and any that converged was relaxed down both sides, until saddles, or NEBs with no hump, joined the two ends, or a few rounds had run. The lowest hops found are given, with each sort of end in turn. Rates are from harmonic transition-state theory with quantum modes and no thermal expansion, times Skodje and Truhlar's tunnelling factor for a parabolic barrier. A prefactor is one saddle's rate divided by exp(−barrier/kT), so it includes the zero-point energy, which the barrier leaves out. Every method's rate has r²SCAN's prefactor, in which any other mode within 15 cm⁻¹ of zero counts as 15. The modes are the whole cell's, at the lower cutoff. Structures and charges are r²SCAN's. A metal counts as bonded to O and to H within 2.6 and 2.35 Å for Sn. A bond to O is broken or made if it passes that by 0.15 Å on both sides. Coordinates are in Å from the O, the vacant site, the H or the middle of two H.", "film's_making": "The film is modelled by 6 cubic and periodic cells of 156 atoms, with no surface and no hydrogen of their own. They're fully oxidised (Sn at +4), so no cation dopes them, and they have no carriers. A learned potential cooled each from a melt, at 30 K/ps from 1,900 to 700 K, at no pressure. r²SCAN relaxed the cells to zero pressure, though a cube keeps a shear stress, mostly of 1 to 2 GPa, and aged them: it put a vacancy (neutral, and +2) or a proton at each O, or a hydride beside each metal atom, relaxed, undid that and relaxed again, and kept forms that were over 0.04 eV lower with no O–O or metal–metal bond. A wider search can still find lower ones. A sputtered or ALD film isn't made so, and its structure may differ.", "known_errors": "A random sample of defects was repeated, across some tens of amorphous oxides of In or Sn with various other cations. At the same structures, 55 r²SCAN barriers differed in VASP by 0.04 eV (root mean square; 5% of their mean). Against the RPA at the same structures, 227 barriers differed by 14% of their mean in r²SCAN, 8% in HSE06, 7% in DD-PBE0 and 18% in HISS (root mean squares). On average r²SCAN's were 7% lower, and HISS's 7% higher. The following tests are of the same methods in amorphous In–Ga–Zn oxides, and not in this film. At 34 sites r²SCAN's search was repeated with twice the effort and another seed. Of their 50 lowest barriers, 37 stayed within 0.05 eV. The rest moved by a median of 24%, and three several-fold, mostly as the defect began in another form. At the full cutoff and with opposite finite differences, 12 hops' r²SCAN prefactors moved by 0.08 of a decade (root mean square; 20%), but the harmonic approximation itself wasn't tested. Converged again in cells eight times as large, in r²SCAN at the lower cutoff, 61 barriers moved by 0.10 eV (root mean square; 12% of their mean), and most where the defect rearranges the film widely. Nine more had saddles whose filled level lay over r²SCAN's conduction edge or within 0.3 eV of it, and at least four of those ionised. Even with their electrons kept at the defect, the nine fell by 25% on average (17% in HSE06 at those structures), and two by over 75%. ", "lab_check": "Nothing that this method gives for defects in this film has been checked against measurements. Against six measured amorphous oxides with Sn or Mg, HSE06's gaps were on average 31% too narrow, and HISS's and DD-PBE0's 12 and 15% off (root mean squares). What follows is of the same method in oxides of In, Ga and Zn alone. We found no measurement of single hops in a film, or of H⁻'s, so only H⁺'s long-range diffusion was tested. For H⁺ in crystalline In₂O₃, HSE06's diffusivity at 450 °C was 6 times the measured one, within our bar of 30 times, but its activation energy was 44% (0.21 eV) too high, which misses our bar of 25%. In amorphous InGaZnO₄, HSE06's diffusivity (a geometric mean of eight cells) was off from four measured ones by a factor of 12 (from the logarithms' root mean square), within the bar of 30, being about 12 times too low at 100 °C and 19 times too high at 400. Its activation energy was 54% (0.44 eV) over the slope through those four, which misses the bar of 25%, and the other methods' were 46 to 68% over. The search was widened after the first comparison, in which HSE06 had a factor of 14 and 61%. The four are from one study, by way of a later paper's figure, of films rich in H whose ratio we took to be 1:1:1, and don't lie on one line: deuterium's slope up to 200 °C is 0.89 eV, and H's from 300 °C is 1.29. In crystalline ZnO, where we set no bar as measured slopes disagree, HSE06's diffusivity at 300 °C was about 85 times two measured ones, which traps may lower. Models of films' anneals and transistors' drift that were built on like calculations have missed their tests against measurements.", "cell": {"atoms": "Sn52 O104", "side_Å": 12.57, "film's_density_g/cm³": 6.41}, "site": "cell 5, site 96, an O that was chosen at random, apart from its cell's others", "charges": [{"charge": "+1", "start": {"hydrogen_is": "a hydroxyl", "hydrogen": [{"nearest_O_Å": 0.998, "next_O_Å": 1.69, "between_those_O_Å": 2.67, "nearest_O's_metals": "Sn at 2.04 Å (6 O), Sn at 2.08 Å (6 O)", "Bader_charge_e": 0.64}]}, "search": "38 relaxations at neighbouring places, 46 NEBs and 45 saddles", "hops": [{"hop": "the proton moves to another O", "saddles_on_the_way": 1, "H_moves_Å": [1.91], "film's_change": {"furthest_move": "Sn by 1.37 Å", "move_over_0.5_Å": "2 Sn and 2 O", "bonds_broken": "2 Sn–O", "bonds_made": "4 Sn–O"}, "saddle": {"its_unstable_mode_moves_most": "Sn", "hydrogen": [{"nearest_O_Å": 1.023, "next_O_Å": 1.58, "between_those_O_Å": 2.6, "nearest_O's_metals": "Sn at 2.11 Å (6 O), Sn at 2.13 Å (6 O), Sn at 2.51 Å (7 O)", "Bader_charge_e": 0.65}], "atoms_within_3.5_Å_of_the_moving_H_xyz": "H 0.00 0.00 0.00; O 0.21 0.50 0.87; O -0.12 -0.77 -1.38; O -2.24 -0.46 0.27; O -0.49 2.26 -0.81; Sn 1.28 -0.82 2.12; O 0.99 -2.35 0.74; Sn -1.03 2.23 1.05; Sn -2.10 -0.75 -1.70; O 2.04 1.16 -1.60; O 2.73 0.35 0.95; Sn 1.99 2.14 0.18; Sn 1.34 -0.44 -2.66; O -0.53 -1.17 2.94; O 0.81 2.85 1.77; Sn -2.45 -1.46 1.95", "imaginary_wavenumber_cm⁻¹": 55}, "end": {"hydrogen_is": "a hydroxyl", "hydrogen": [{"nearest_O_Å": 1.002, "next_O_Å": 1.7, "between_those_O_Å": 2.65, "nearest_O's_metals": "Sn at 2.03 Å (6 O), Sn at 2.15 Å (6 O)", "Bader_charge_e": 0.64}]}, "end_over_the_start_eV": {"r²SCAN": 0.45, "HSE06": 0.45, "DD-PBE0": 0.47, "HISS": 0.57, "HSE06, relaxed": 0.46}, "barrier_eV": {"r²SCAN": 0.65, "HSE06": 0.87, "DD-PBE0": 0.89, "HISS": 1.17, "HSE06, relaxed": 0.87}, "barrier's_range_across_methods": {"eV": 0.51, "percent_of_their_mean": 58}, "zero-point_change_eV": -0.08, "rates": {"100 °C": {"prefactor_THz": 37.0, "log10_of_the_rate_per_second": {"r²SCAN": 4.8, "HSE06": 1.9, "DD-PBE0": 1.6, "HISS": -2.2, "HSE06, relaxed": 1.8}, "range_in_decades": 6.9, "H's_rate_over_D's": 1.1}, "250 °C": {"prefactor_THz": 23.0, "log10_of_the_rate_per_second": {"r²SCAN": 7.1, "HSE06": 5.0, "DD-PBE0": 4.8, "HISS": 2.1, "HSE06, relaxed": 4.9}, "range_in_decades": 4.9, "H's_rate_over_D's": 1.1}, "400 °C": {"prefactor_THz": 18.0, "log10_of_the_rate_per_second": {"r²SCAN": 8.4, "HSE06": 6.8, "DD-PBE0": 6.6, "HISS": 4.5, "HSE06, relaxed": 6.7}, "range_in_decades": 3.8, "H's_rate_over_D's": 1.1}}}, {"hop": "the proton moves to another O", "saddles_on_the_way": 1, "at_the_highest": "a rearrangement on the way", "H_moves_Å": [2.34], "film's_change": {"furthest_move": "O by 1.65 Å", "move_over_0.5_Å": "5 O and 1 Sn", "bonds_broken": "2 Sn–O", "bonds_made": "2 Sn–O"}, "saddle": {"its_unstable_mode_moves_most": "O", "hydrogen": [{"nearest_O_Å": 1.026, "next_O_Å": 1.65, "between_those_O_Å": 2.66, "nearest_O's_metals": "Sn at 2.07 Å (5 O), Sn at 2.14 Å (5 O)", "Bader_charge_e": 0.61}], "moving_O's_metals": "Sn at 2.02 Å (5 O), Sn at 2.06 Å (6 O), Sn at 2.20 Å (6 O)", "atoms_within_3.5_Å_of_the_moving_O_xyz": "O 0.00 0.00 0.00; Sn 0.87 -0.25 1.81; Sn 1.37 0.91 -1.24; Sn -1.73 -0.46 -1.27; O -0.49 1.00 -2.14; O 2.19 0.94 0.83; O -2.08 -1.45 0.37; O -0.20 -1.79 2.40; O -0.05 1.39 2.70; Sn -1.69 2.20 1.64; O -0.91 -1.52 -2.79; O 2.84 -0.34 -1.68; O 2.52 -2.34 0.50", "imaginary_wavenumber_cm⁻¹": 55}, "end": {"hydrogen_is": "a hydroxyl", "hydrogen": [{"nearest_O_Å": 1.013, "next_O_Å": 1.69, "between_those_O_Å": 2.68, "nearest_O's_metals": "Sn at 2.06 Å (5 O), Sn at 2.16 Å (5 O)", "Bader_charge_e": 0.61}]}, "end_over_the_start_eV": {"r²SCAN": 0.76, "HSE06": 1.01, "DD-PBE0": 1.05, "HISS": 1.44, "HSE06, relaxed": 0.97}, "barrier_eV": {"r²SCAN": 1.03, "HSE06": 1.12, "DD-PBE0": 1.14, "HISS": 1.34}, "barrier's_range_across_methods": {"eV": 0.31, "percent_of_their_mean": 27}, "zero-point_change_eV": -0.04, "rates": {"100 °C": {"prefactor_THz": 10.0, "log10_of_the_rate_per_second": {"r²SCAN": -0.9, "HSE06": -2.2, "DD-PBE0": -2.4, "HISS": -5.1}, "range_in_decades": 4.2, "H's_rate_over_D's": 1.1}, "250 °C": {"prefactor_THz": 8.4, "log10_of_the_rate_per_second": {"r²SCAN": 3.0, "HSE06": 2.1, "DD-PBE0": 1.9, "HISS": 0.0}, "range_in_decades": 3.0, "H's_rate_over_D's": 1.1}, "400 °C": {"prefactor_THz": 7.6, "log10_of_the_rate_per_second": {"r²SCAN": 5.2, "HSE06": 4.5, "DD-PBE0": 4.3, "HISS": 2.8}, "range_in_decades": 2.3, "H's_rate_over_D's": 1.1}}, "notes": ["At the saddle, a run in relaxed HSE06 failed.", "In HISS there is little or no barrier back, so the end wouldn't last."]}, {"hop": "the proton moves to another O", "saddles_on_the_way": 2, "H_moves_Å": [2.76], "film's_change": {"furthest_move": "O by 1.03 Å", "move_over_0.5_Å": "8 O and 6 Sn", "bonds_broken": "5 Sn–O", "bonds_made": "6 Sn–O"}, "saddle": {"its_unstable_mode_moves_most": "H", "hydrogen": [{"nearest_O_Å": 1.168, "next_O_Å": 1.3, "between_those_O_Å": 2.44, "nearest_O's_metals": "Sn at 2.10 Å (5 O), Sn at 2.14 Å (6 O), Sn at 2.25 Å (7 O)", "Bader_charge_e": 0.63}], "atoms_within_3.5_Å_of_the_moving_H_xyz": "H 0.00 0.00 0.00; O -0.09 -0.77 0.88; O 0.36 0.66 -1.05; Sn 0.22 -2.41 -0.41; O -0.73 1.98 1.28; Sn 0.74 2.49 0.09; O 2.27 1.01 1.08; O -1.69 -1.95 -1.05; O 2.08 -1.91 0.40; Sn 1.77 -0.70 2.15; Sn -1.31 -0.81 2.63; Sn 1.31 -0.17 -2.83; O -2.58 1.39 -1.10; O -2.82 -0.08 1.41; Sn -0.98 1.76 -2.43; O 1.00 -2.12 -2.22; O 0.23 0.36 3.31; O -0.70 -0.12 -3.35; Sn -2.66 1.97 0.93", "imaginary_wavenumber_cm⁻¹": 817}, "end": {"hydrogen_is": "a hydroxyl", "hydrogen": [{"nearest_O_Å": 0.996, "next_O_Å": 1.7, "between_those_O_Å": 2.65, "nearest_O's_metals": "Sn at 2.21 Å (6 O), Sn at 2.23 Å (6 O), Sn at 2.25 Å (6 O)", "Bader_charge_e": 0.63}]}, "end_over_the_start_eV": {"r²SCAN": 0.83, "HSE06": 0.89, "DD-PBE0": 0.9, "HISS": 0.99, "HSE06, relaxed": 0.92}, "barrier_eV": {"r²SCAN": 1.07, "HSE06": 1.18, "DD-PBE0": 1.19, "HISS": 1.36, "HSE06, relaxed": 1.2}, "barrier's_range_across_methods": {"eV": 0.28, "percent_of_their_mean": 24}, "zero-point_change_eV": -0.13, "rates": {"100 °C": {"prefactor_THz": 84.0, "log10_of_the_rate_per_second": {"r²SCAN": -0.5, "HSE06": -2.0, "DD-PBE0": -2.2, "HISS": -4.4, "HSE06, relaxed": -2.3}, "range_in_decades": 3.8, "H's_rate_over_D's": 3.8}, "250 °C": {"prefactor_THz": 24.0, "log10_of_the_rate_per_second": {"r²SCAN": 3.1, "HSE06": 2.0, "DD-PBE0": 1.9, "HISS": 0.3, "HSE06, relaxed": 1.8}, "range_in_decades": 2.7, "H's_rate_over_D's": 2.6}, "400 °C": {"prefactor_THz": 13.0, "log10_of_the_rate_per_second": {"r²SCAN": 5.1, "HSE06": 4.3, "DD-PBE0": 4.2, "HISS": 3.0, "HSE06, relaxed": 4.1}, "range_in_decades": 2.1, "H's_rate_over_D's": 2.1}}}], "notes": ["It also shifts to and from a neighbouring place, over less than 0.2 eV and with too low a barrier back to count as a hop."]}, {"charge": "−1", "start": {"hydrogen_is": "H on metal", "hydrogen": [{"nearest_O_Å": 1.768, "its_metals": "Sn at 1.72 Å (5 O)", "Bader_charge_e": -0.17}]}, "search": "22 relaxations at neighbouring places, 12 NEBs and 13 saddles", "ionising": "It can give electrons to the conduction band, as it becomes a hydroxyl. In r²SCAN the lowest such way found has its top 0.00 eV over the start. That is only an upper bound, and has no rate, since the band lies well over its true edge at this k-point. That way is lower than any hop that was found at this charge, so in r²SCAN it would probably ionise first.", "hops": [{"hop": "H moves among the metals", "saddles_on_the_way": 1, "H_moves_Å": [2.04], "film's_change": {"furthest_move": "O by 0.55 Å", "move_over_0.5_Å": "1 O", "bonds_broken": "1 Sn–O"}, "saddle": {"its_unstable_mode_moves_most": "H", "hydrogen": [{"nearest_O_Å": 2.311, "its_metals": "Sn at 1.95 Å (5 O), Sn at 2.05 Å (5 O)", "Bader_charge_e": -0.41}], "atoms_within_3.5_Å_of_the_moving_H_xyz": "H 0.00 0.00 0.00; Sn 0.27 1.70 -0.91; Sn -0.04 0.72 1.93; O -1.25 1.83 0.64; O 1.78 -1.61 0.17; O 1.29 1.92 0.90; O 1.80 0.79 -1.81; O -2.77 -0.47 0.22; O -0.85 -0.98 2.62; O -1.46 1.66 -2.03; Sn -2.82 0.16 -1.61; Sn 1.19 -3.10 -0.89", "imaginary_wavenumber_cm⁻¹": 95}, "end": {"hydrogen_is": "H on metal", "hydrogen": [{"nearest_O_Å": 2.423, "its_metals": "Sn at 1.80 Å (5 O)", "Bader_charge_e": -0.41}]}, "end_over_the_start_eV": {"r²SCAN": 0.1, "HSE06": 0.08, "DD-PBE0": 0.07, "HISS": 0.01, "HSE06, relaxed": 0.07}, "barrier_eV": {"r²SCAN": 0.33, "HSE06": 0.27, "DD-PBE0": 0.27, "HISS": 0.24, "HSE06, relaxed": 0.28}, "barrier's_range_across_methods": {"eV": 0.1, "percent_of_their_mean": 34}, "zero-point_change_eV": 0.02, "rates": {"100 °C": {"prefactor_THz": 0.52, "log10_of_the_rate_per_second": {"r²SCAN": 7.2, "HSE06": 8.0, "DD-PBE0": 8.1, "HISS": 8.5, "HSE06, relaxed": 8.0}, "range_in_decades": 1.3, "H's_rate_over_D's": 1.2}, "250 °C": {"prefactor_THz": 0.53, "log10_of_the_rate_per_second": {"r²SCAN": 8.5, "HSE06": 9.1, "DD-PBE0": 9.1, "HISS": 9.4, "HSE06, relaxed": 9.1}, "range_in_decades": 0.9, "H's_rate_over_D's": 1.1}, "400 °C": {"prefactor_THz": 0.53, "log10_of_the_rate_per_second": {"r²SCAN": 9.2, "HSE06": 9.7, "DD-PBE0": 9.7, "HISS": 10.0, "HSE06, relaxed": 9.6}, "range_in_decades": 0.7, "H's_rate_over_D's": 1.1}}}]}], "note_on_the_runs": "A run of rough relaxations has up to four, with the time of all and the steps of the longest.", "run_times": ["rough r²SCAN relaxations of a search, in our DFT code, 16 runs (157 atoms): 399 to 1,964 s each on 4 vCPUs (AMD EPYC, Intel Xeon).", "rough r²SCAN bands, with their saddles and descents, in our DFT code, 58 runs (157 atoms): 225 to 6,808 s each on 4 vCPUs (AMD EPYC, Intel Xeon).", "r²SCAN saddle search and single point, in our DFT code, 4 runs (157 atoms): 221 to 735 s each on 8 vCPUs (AMD EPYC, Intel Xeon).", "single points in HSE06, DD-PBE0, HISS, with the search for lower states, in our DFT code, 8 runs (157 atoms): 36 to 55 s each on one H100.", "HSE06 saddle search and single point, in our DFT code, 3 runs (157 atoms): 27 to 30 s each on one H100.", "r²SCAN relaxation and single point, in our DFT code, 5 runs (157 atoms): 202 to 250 s each on 8 vCPUs (AMD EPYC).", "HSE06 relaxation and single point, in our DFT code, 4 runs (157 atoms): 21 to 33 s each on one H100.", "the whole cell's rough r²SCAN force constants, by finite differences, in our DFT code, 6 runs (157 atoms): 145 to 184 s each on one H100."]}